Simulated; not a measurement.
{"formula": "NaAg(CN)2", "space_group": "C2/c", "property": "spin–orbit splittings at the band edges", "method": {"name": "r²SCAN with spin–orbit coupling", "program": "dft", "known_error": "In our tests on 11 semiconductors with no atom heavier than tellurium, r²SCAN's split-off energies were typically 5% under the measured ones (in Carrier and Wei, arXiv:cond-mat/0403409), while its gaps are usually too narrow, and its spin splittings have had only one test against measurement (Sakano et al., arXiv:1205.3005)."}, "notes": ["The bands, and so the gap, were made self-consistent with spin–orbit coupling, with no atom moved.", "The crystal has an inversion, which with time reversal keeps every level twofold, so no band's spins are split.", "Coordinates of k are in the reciprocal axes of the conventional cell.", "The remaining notes are on the crystal's structure and ground state.", "The gap in r²SCAN is typically 20 to 30% too narrow, by our tests."], "caution": "The crystal's structure or ground state is in some doubt; see the notes after the results.", "structure": {"cell": {"a": 6.307, "b": 3.614, "c": 18.073, "beta": 86.91}, "sites": [["Na", "4e", 0, 0.642, 0.25], ["Ag", "4c", 0.25, 0.25, 0], ["C", "8f", 0.2031, 0.1758, 0.1113], ["N", "8f", 0.1781, 0.1378, 0.175]], "relaxed_in": "r²SCAN", "starting_structure": "a measured one from the Crystallography Open Database"}, "values": {"r²SCAN_gap_without_the_coupling_eV": 2.83, "r²SCAN_gap_with_the_coupling_eV": 2.81, "valence_top_at": "near k = (1, 0.33, 0)", "conduction_bottom_at": "zone-boundary point k = (0.5, 0.5, 0.5)", "valence_spin_splitting_meV": 0, "valence_spin_splitting_coefficient_α_eV_Å": 0, "conduction_spin_splitting_meV": 0, "conduction_spin_splitting_coefficient_α_eV_Å": 0}, "ground_state": {"method": "r²SCAN", "program": "dft", "energy_above_hull_meV_per_atom": 230, "magnetic_order": "none"}, "notes_on_the_results": {"notes": ["Without the coupling, neither edge is a threefold level that lies clear of the other bands, so no split-off energy is given.", "The remaining notes are on the crystal's structure and ground state.", "The crystal's relaxation moved far from the starting structure."]}, "run_times": {"this_property": ["r²SCAN+SOC single point with band energies (12 atoms, 60 k-points, with a search for the band edges over many further k-points): 12 s on 16 vCPUs (AMD EPYC)."]}}